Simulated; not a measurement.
{"formula": "LaCo2PaO6", "space_group": "R-3", "property": "band gap", "method": {"name": "HSE06, without phonons or spin–orbit coupling, but for the values that name the coupling", "program": "dft", "known_error": "In our tests on 44 magnetic insulators of 3d metals, HSE06 missed the measured gap, mostly an edge of absorption, by 0.7 eV on average, and was usually too wide."}, "notes": ["Whether the gap is direct is judged in the zone of the magnetic cell, which is twice as large as the crystal's primitive cell and folds its bands.", "Excitations within a partly filled d shell can absorb light far below this gap.", "That is with the moments along c, and is only an estimate, since a magnet's band edges may be other states in the two methods.", "The remaining notes are on the crystal's structure and ground state.", "Few compounds of Pa have been made, so a missing competing phase is likelier than usual.", "r²SCAN+U can choose the wrong magnetic order, or give one to a crystal that really has none."], "caution": "The crystal's structure or ground state is in some doubt; see the notes after the results.", "values": {"band_gap_eV": 4.04, "gap_type": "direct", "least_direct_gap_eV": 4.04, "band_gap_with_spin_orbit_eV": 3.96, "sizes_of_the_largest_moments_within_atomic_spheres_μB": {"Co": 2.58}}, "structure": {"cell": {"a": 5.491, "c": 17.111}, "sites": [["La", "3a", 0, 0, 0], ["Co", "6c", 0, 0, 0.1859], ["Pa", "3b", 0, 0, 0.5], ["O", "18f", 0.0017, 0.316, 0.1007]], "relaxed_in": "r²SCAN+U (U = 2.3 eV on Co)", "starting_structure": "a calculated one from the Alexandria database"}, "ground_state": {"method": "r²SCAN+U", "program": "dft", "energy_above_hull_meV_per_atom": 156, "band_gap_eV": 2.95, "band_gap_with_spin_orbit_eV": 2.88, "magnetic_order": "antiferromagnetic", "kind_of_order_is_decided_in_this_method": false}, "notes_on_the_results": {"notes": ["The gap with spin–orbit coupling is HSE06's, less the 0.08 eV that the coupling takes from the gap in r²SCAN+U on this structure.", "The remaining notes are on the crystal's structure and ground state.", "The magnetic order is undecided, since the lowest states are too close to rank with confidence.", "The gap depends on the order: in r²SCAN+U and on the same k-points, another state, with a net moment of 6.0 μB per formula unit, has a gap that is 0.14 eV narrower."]}, "run_times": {"this_property": ["HSE06 single point (20 atoms, 32 k-points, spin-polarised): 2.6 min on 16 vCPUs (Intel Xeon)."]}}